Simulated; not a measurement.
{"formula": "Zr2TaCu6", "space_group": "P6/mmm", "property": "plasma frequency and Fermi velocity", "method": {"name": "r²SCAN", "program": "The DFT code and BoltzTraP2 26.3.1", "known_error": "In our tests on 28 metals, its plasma frequencies missed the measured ones by 13% in the median and were mostly too high, most of all in the magnets Fe and FeSn, at 1.7 and 2.6 times the measured."}, "notes": ["BoltzTraP2 interpolated the bands from 156 irreducible k-points. The sums over the Fermi surface are at 300 K, without spin–orbit coupling. The plasma frequency is Drude's, unscreened. All electrons are taken to have one mean free path λ, which isn't calculated. Correlations that make electrons heavier are left out."], "structure": {"cell": {"a": 7.431, "c": 2.708}, "sites": [["Zr", "2c", "1/3", "2/3", 0], ["Ta", "1a", 0, 0, 0], ["Cu", "6k", 0.3292, 0, 0.5]], "relaxed_in": "r²SCAN", "starting_structure": "a calculated one from the Alexandria database"}, "values": {"plasma_frequency_eV": 4.71, "rms_fermi_velocity_1e5_m_per_s": 5.36, "resistivity_times_mean_free_path_1e-16_ohm_m2": 12.6, "lowest_plasma_frequency_eV": 3.92, "highest_plasma_frequency_eV": 5.98, "resistivity_times_mean_free_path_along_best_axis_1e-16_ohm_m2": 8.27, "resistivity_times_mean_free_path_along_worst_axis_1e-16_ohm_m2": 17.1}, "ground_state": {"method": "r²SCAN", "program": "dft", "energy_above_hull_meV_per_atom": 74, "magnetic_order": "none"}, "notes_on_the_results": {"notes": ["The plasma frequency is 3.92 eV in the ab plane and 5.98 along c, with a root mean square of 4.71. On their own k-mesh, these sums have 0.42 states per eV and atom at the Fermi level.", "The resistivity times λ is 17.1 × 10⁻¹⁶ Ω m² in the ab plane and 8.27 along c, with a harmonic mean of 12.6."]}, "run_times": {"this_property": ["r²SCAN single point with band energies, 2 runs (9 atoms, 405 k-points): 17 s (bands at 72 k-points) and 26 s (bands at 156 k-points) on 4 vCPUs (Intel Xeon).", "r²SCAN single point with band energies (9 atoms, 405 k-points, bands at 320 k-points): 18 s on 16 vCPUs (Intel Xeon).", "BoltzTraP2, band interpolation and Boltzmann transport, 2 runs (9 atoms, 7 bands): 10 s (72 irreducible k-points) and 10 s (156 irreducible k-points) on 4 vCPUs (AMD EPYC).", "Together these used 9.0 vCPU-minutes."]}}